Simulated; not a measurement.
{"formula": "Ag2CuGaS4", "space_group": "I-4", "property": "Bader charges", "method": {"name": "r²SCAN, with Bader's analysis of the density", "program": "our DFT code", "known_error": "In our tests on over 100 crystals, our DFT code's and VASP's mean charges of an element differed by 0.01 e in the median, and by about 0.3 e at most, in perchlorates, where our DFT code's match a calculation with all the electrons."}, "notes": ["A Bader charge is not an oxidation state: in a salt it's usually smaller, and in an alloy it also counts how the atoms share the space.", "Our own script averages the atoms' charges, and gives any maximum of the density on a bond between two like atoms of a non-metal or metalloid to those atoms.", "Electrons between the atoms, as in an electride, count as an atom's unless the density has a maximum there."], "caution": "The crystal's structure or ground state is in some doubt; see the notes after the results.", "values": {"mean_charges_e": {"Ag": 0.49, "Cu": 0.66, "Ga": 1.29, "S": -0.74}, "mean_basin_volumes_Å3": {"Ag": 20.6, "Cu": 13.1, "Ga": 12.6, "S": 24.5}}, "structure": {"cell": {"a": 5.596, "c": 10.53}, "sites": [["Ag", "2a", 0, 0, 0], ["Ag", "2c", 0, 0.5, 0.25], ["Cu", "2b", 0, 0, 0.5], ["Ga", "2d", 0, 0.5, 0.75], ["S", "8g", 0.2158, 0.248, 0.624]], "relaxed_in": "r²SCAN", "starting_structure": "a calculated one from the Alexandria database"}, "ground_state": {"method": "r²SCAN", "program": "our DFT code", "energy_above_hull_meV_per_atom": 71, "magnetic_order": "ferromagnetic", "kind_of_order_is_decided_in_this_method": false}, "notes_on_the_results": {"notes": ["The remaining notes are on the crystal's structure and ground state.", "The magnetic order is undecided, since the lowest states are too close to rank with confidence. DFT often gives a metal weak moments that the real one lacks, so this one's may not be real."]}, "run_times": {"this_property": ["Our DFT code, r²SCAN single point with Bader charges (8 atoms, 600 k-points, spin-polarised): 50 s on 16 vCPUs (AMD EPYC)."]}}